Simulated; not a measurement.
{"formula": "BaPtRuO6", "space_group": "P312", "property": "magnetic ground state among collinear orders", "method": {"name": "r²SCAN", "program": "dft", "known_error": "On oxides and halides that come out as metals without a U in our tests, it told rightly whether a magnet has a net moment or is an antiferromagnet in 25 of 44, and gave moments to 32 of 38 that have no magnetic order. Its competing phases and elements may have used one too. Put on one zero, their energies agreed within 0.13 meV per atom in nine of ten, but about one magnetic run in fifty ended in another state."}, "notes": ["The moments are spins alone, and a site's is that within a sphere whose radius is about 0.4 of its atom's shortest bond. That holds only a third to three quarters of a 4d or 5d ion's spin.", "The values with spin–orbit coupling rest on a further run, with no atom moved and the spins started along c. All the others leave it out.", "The polarisation is averaged over about 0.1 eV.", "Without a U, r²SCAN can turn an insulating oxide or halide with moments into a metal.", "The magnetic orders were compared without spin–orbit coupling, which is strong on Ru, and can change which is lowest.", "r²SCAN can give a metal moments that are too large, or that the real one lacks, and can choose the wrong order."], "caution": "Some of these results are doubtful; see the notes after them.", "structure": {"cell": {"a": 5.267, "c": 5.653}, "sites": [["Ba", "1a", 0, 0, 0], ["Pt", "1d", "1/3", "2/3", 0.5], ["Ru", "1f", "2/3", "1/3", 0.5], ["O", "6l", 0.3861, 0.0072, 0.3111]], "relaxed_in": "r²SCAN", "starting_structure": "a calculated one from the Alexandria database"}, "values": {"magnetic_order": "ferromagnetic", "kind_of_order_is_decided_in_this_method": true, "net_moment_μB_per_formula_unit": 2.0, "magnetisation_T": 0.17, "site_moments_μB": {"Pt": -0.07, "Ru": 1.17, "O": 0.08}, "spin_polarisation_at_fermi_level_percent": 100, "whole_band_gap_of_the_insulating_spin_eV": 0.85, "with_spin_orbit": {"sizes_of_spin_moments_μB": {"Ru": 1.17}, "net_spin_moment_μB_per_formula_unit": 2.02}, "without_it_on_the_same_k_points": {"sizes_of_spin_moments_μB": {"Ru": 1.17}, "net_spin_moment_μB_per_formula_unit": 2.0}, "list_of_orders": [{"order": "parallel spins", "energy_meV_per_magnetic_atom": 0}, {"order": "spins opposed in none of the Ru–Ru pairs at 5.27 Å and all at 5.65 Å", "energy_meV_per_magnetic_atom": 12.0}, {"order": "spins opposed in 1/3 of the Ru–Ru pairs at 5.27 Å and none at 5.65 Å", "energy_meV_per_magnetic_atom": 23}, {"order": "spins opposed in 2/3 of the Ru–Ru pairs at 5.27 Å and all at 5.65 Å", "energy_meV_per_magnetic_atom": 42}]}, "ground_state": {"method": "r²SCAN", "program": "dft", "energy_above_hull_meV_per_atom": 30}, "notes_on_the_results": {"notes": ["By their coarse meshes of k-points, the list's energies can be several meV off.", "This is the lowest state found from 14 collinear starts. The list's distances and energies, per Ru, are from rougher runs with fewer k-points, on the structure relaxed from parallel spins. With the full k-points, and relaxed only where that promised a gain, the best other state lies 12.8 meV per Ru higher. The list leaves out further states, from +49 up.", "The Ru ions lie on a symmetry axis and, by a rough count from the net moment, may have their d level partly filled. Uniform strains that split it led to no clearly lower state, but no run started from a Jahn–Teller distortion that alternates from ion to ion. So r²SCAN could have missed a gap that needs such a distortion, or an order of the orbitals or charges.", "It is a half-metal, with its gap in the minority spin."]}}